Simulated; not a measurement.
{"formula": "Cs2KTl3F6", "space_group": "C2/m", "property": "band gap", "method": {"name": "HSE06, without phonons or spin–orbit coupling, but for the values that name the coupling", "program": "dft", "known_error": "In our tests on ten halides of Tl or Pb, HSE06 without spin–orbit coupling missed the measured gap by 0.3 eV on average, either way."}, "notes": ["HSE06's band edges were sought on its k-mesh, at points where the ground state's bands lie at or near their edges, and where its own levels pointed to a narrower gap. So a place that symmetry doesn't fix is usually taken from those bands, and is only rough.", "The change that spin–orbit coupling makes to the gap is from HSE06 made self-consistent with it.", "In our tests on five halides of Tl or Pb, HSE06's gap with the coupling was 0.4 to 1.0 eV narrower than the measured one.", "Coordinates of k are in the reciprocal axes of the conventional cell."], "structure": {"cell": {"a": 17.727, "b": 3.989, "c": 8.048, "beta": 101.63}, "sites": [["Cs", "4i", 0.3299, 0, 0.6867], ["K", "2a", 0, 0, 0], ["Tl", "2c", 0, 0, 0.5], ["Tl", "4i", 0.3445, 0, 0.176], ["F", "4i", 0.146, 0, 0.039], ["F", "4i", 0.1552, 0, 0.5702], ["F", "4i", 0.4913, 0, 0.2332]], "relaxed_in": "r²SCAN", "starting_structure": "a calculated one from the Alexandria database"}, "values": {"band_gap_eV": 4.59, "gap_type": "indirect, but nearly direct", "valence_top_at": "near k = (0.04, 0.43, −0.5)", "conduction_bottom_at": "zone-boundary point k = (0.5, 0.5, −0.5)", "least_direct_gap_eV": 4.61, "least_direct_gap_at": "zone-boundary point k = (0.5, 0.5, −0.5)", "band_gap_with_spin_orbit_eV": 4.39, "least_direct_gap_with_spin_orbit_eV": 4.41}, "ground_state": {"method": "r²SCAN", "program": "dft", "energy_above_hull_meV_per_atom": 38, "band_gap_eV": 3.87, "band_gap_with_spin_orbit_eV": 3.66, "magnetic_order": "none"}, "notes_on_the_results": {"notes": ["At their nearest, the two edges' k-points lie 0.19 Å⁻¹ apart."]}, "run_times": {"this_property": ["HSE06 single point with band energies, 2 runs (12 atoms): 8 s (15 k-points, bands at 3 k-points) and 17 s (25 k-points, bands at 7 k-points) on 16 vCPUs (Intel Xeon).", "HSE06+SOC single point with band energies (12 atoms, 15 k-points, bands at 3 k-points): 48 s on 16 vCPUs (Intel Xeon).", "Together these used 19 vCPU-minutes."]}}